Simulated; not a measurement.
{"formula": "ZrSe3", "space_group": "P2_1/m", "property": "the electronic and static permittivities, Born charges and optical vibrations at Γ", "method": {"name": "the dielectric response, starting from the crystal as relaxed in HSE06+D3", "program": "our DFT code", "as_run": ["Our DFT code calculated the response to a field and the vibrations at Γ by perturbation theory in HSE06+D3, for the relaxed crystal. The force constants come from a coarser k-mesh than usual, and are corrected by the change that r²SCAN shows between the two."], "in_general": "Perturbation theory gives the electronic permittivity and, except in most magnets, the Born charges. Where it can't take the ground state's functional, another stands in. Harmonic vibrations give the ions' part. Against measurements, r²SCAN's electronic permittivity was typically 5% off (HSE06's 2%), at worst 31% high or 66% low, and the top frequency 3%. Across 120 crystals, r²SCAN's static permittivity was typically 4% off below 20, and 21% above. Our DFT code gives the electrons' response and force constants. A repeat uses VASP. Our own scripts take slopes where runs give only forces or Berry phases, impose symmetry and sum rules, find the modes, and apply Gonze and Lee's formulas.", "caveats": ["Those differ slightly, which adds to the error of any difference between the runs, and can by itself fail a check."]}, "notes": ["Our DFT code calculated the response to a field and the vibrations at Γ by perturbation theory in HSE06+D3, for the relaxed crystal. The force constants come from a coarser k-mesh than usual, and are corrected by the change that r²SCAN shows between the two."], "caution": "Some of these results are doubtful; see the notes after them.", "values": {"electronic_permittivity": null, "static_permittivity": null, "refractive_index": null, "birefringence": null, "lowest_optical_vibration_at_Γ_in_cm⁻¹": null, "highest_vibration_at_Γ_without_the_longitudinal_shift_in_cm⁻¹": null, "highest_vibration_at_Γ_with_the_longitudinal_shift_in_cm⁻¹": null}, "structure": {"cell": {"a": 5.297, "b": 3.705, "c": 9.223, "beta": 97.46}, "sites": [["Zr", "2e", 0.2143, 0.25, 0.3395], ["Se", "2e", 0.0525, 0.25, 0.8309], ["Se", "2e", 0.6136, 0.25, 0.842], ["Se", "2e", 0.7369, 0.25, 0.4444]], "relaxed_in": "HSE06+D3", "starting_structure": "a measured one from the Crystallography Open Database"}, "notes_on_the_results": {"notes": ["This tool's values are printed only as calculated, and are too unsure to count as results. The response to a field didn't converge with the k-points of our usual mesh, and no finer one was run.", "Electronic permittivity ε∞, with the ions held: 9.67 along b, and from 6.74 to 11.29 in the plane of a and c, with a mean of 9.24. Well below the gap and above the vibrations, the mean gives a refractive index of 3.039, and the birefringence is 0.764. Light that passes straight through the layers has indices of 3.110 and 3.360, which differ by 0.250.", "Born charges in e, as means over directions: Zr +3.33 (principal values +2.09, +2.52 and +5.40), Se1 −0.84 (principal values −1.50, −0.79 and −0.22), Se2 −0.67 (principal values −1.59, −0.61 and +0.18), Se3 −1.83 (principal values −2.31, −2.01 and −1.16).", "Static permittivity, with the ions free and the cell held: 15.7 along b, and from 7.29 to 13.0 in the plane of a and c, with a mean of 12.0. For a field straight across the layers it is 7.29. Of the 2.76 that the ions add to the mean, 1.92 comes from the vibration at 205 cm⁻¹ (kinetic energy 72% Zr and 28% Se) and 0.30 from that at 247 cm⁻¹ (65% Zr and 35% Se). The lowest vibration that adds 0.1 or more is at 59 cm⁻¹ (93% Se), and adds 0.11. The polar vibrations' mean frequency, weighted by what each adds and taken over inverse squares, is 165 cm⁻¹.", "Optical vibrations at Γ, without the longitudinal shift, run from 50 to 309 cm⁻¹, and number 21. The lowest one's kinetic energy is 97% Se, and the highest one's 83% Se and 17% Zr. With the field that a long polar wave brings, the highest frequency in any direction is 315 cm⁻¹, and that vibration's kinetic energy is 72% Se and 28% Zr."], "on_the_method": {"caveats": ["This tool's values are printed only as calculated, and are too unsure to count as results."]}}, "run_times": {"this_calculation": ["Our DFT code, HSE06+D3 DFPT Γ-point phonons with their ground state (8 atoms, 30 k-points): 11 min on 16 vCPUs (Intel Xeon).", "Our DFT code, r²SCAN DFPT Γ-point phonons with their ground state, 2 runs (8 atoms): 10 s (30 k-points) and 29 s (210 k-points) on 16 vCPUs (AMD EPYC).", "Our DFT code, HSE06 single point (8 atoms, 48 k-points): 2.0 min on 16 vCPUs (Intel Xeon).", "Our DFT code, HSE06 DFPT permittivity and Born charges with their ground state (8 atoms, 48 k-points): 20 min on 16 vCPUs (Intel Xeon).", "Our DFT code, r²SCAN DFPT permittivity and Born charges with their ground state (8 atoms, 48 k-points): 82 s on 16 vCPUs (Intel Xeon).", "Our DFT code, r²SCAN DFPT permittivity and Born charges with their ground state (8 atoms, 210 k-points, 468-point k-mesh for the density and further k-points of its own for the field's response): 2.9 min on 16 vCPUs (Intel Xeon).", "Together these used 10 vCPU-hours."]}}